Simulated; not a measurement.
{"formula": "Zr2Au3Ga", "space_group": "Fmmm", "property": "electric field gradients and quadrupole couplings", "method": {"name": "r²SCAN", "program": "dft", "known_error": "These runs use's own PAW data, which differ from the ground state's."}, "notes": ["The gradients are for atoms at rest. Vzz is the tensor's principal value of largest size. A coupling is the size of eQVzz/h, for the isotope's tabulated quadrupole moment Q (Stone, IAEA, INDC(NDS)-0833, 2021). A site's number counts its element's sites in the structure's order.", "Spin–orbit coupling is left out, which can move the gradients at and beside Au. In our tests it moved some heavy elements' by next to nothing, and Bi's in Bi₂Se₃ by over half."], "caution": "Some of these results are doubtful; see the notes after them.", "structure": {"cell": {"a": 5.929, "b": 9.23, "c": 16}, "sites": [["Zr", "8f", 0.25, 0.25, 0.25], ["Zr", "8g", 0.2454, 0, 0], ["Au", "8i", 0, 0, 0.1704], ["Au", "16m", 0, 0.2413, 0.4143], ["Ga", "8i", 0, 0, 0.3329]], "relaxed_in": "r²SCAN", "starting_structure": "a calculated one from the Alexandria database"}, "values": {"sites": {"Zr1": {"Vzz_1e21_V_per_m2": -3.3, "asymmetry": 0.94, "isotope": "91Zr", "quadrupole_coupling_size_MHz": 14.1, "highest_NQR_line_MHz": 3.76}, "Zr2": {"Vzz_1e21_V_per_m2": 2.77, "asymmetry": 0.58, "isotope": "91Zr", "quadrupole_coupling_size_MHz": 11.8, "highest_NQR_line_MHz": 3.34}, "Au1": {"Vzz_1e21_V_per_m2": 24.7, "asymmetry": 0.32, "Vzz_axis": "along a", "isotope": "197Au", "quadrupole_coupling_size_MHz": 326, "highest_NQR_line_MHz": 166}, "Au2": {"Vzz_1e21_V_per_m2": 28.0, "asymmetry": 0.25, "Vzz_axis": "along a", "isotope": "197Au", "quadrupole_coupling_size_MHz": 371, "highest_NQR_line_MHz": 187}, "Ga": {"Vzz_1e21_V_per_m2": 9.48, "asymmetry": 0.13, "isotope": "69Ga", "quadrupole_coupling_size_MHz": 39.2, "highest_NQR_line_MHz": 19.7}}}, "ground_state": {"method": "r²SCAN", "program": "dft", "energy_above_hull_meV_per_atom": 43, "magnetic_order": "none"}, "notes_on_the_results": {"notes": ["By Löwdin's projections in the DFT code, Au1's d orbitals hold 9.53 electrons, and dxy + dx²−y² − (dxz + dyz)/2 − dz² is −0.03, with z along the axis of Vzz; Au2's d orbitals hold 9.57 electrons, and dxy + dx²−y² − (dxz + dyz)/2 − dz² is −0.07, with z along the axis of Vzz. These counts move charge from anions to cations, so they compare only between sites with like neighbours, and to about 0.03 electron. A positive imbalance makes Vzz more positive, but uneven p orbitals, which aren't counted, often outweigh it.", "The gradient at Au1 and Au2 is less sure than the known error says. Those of linear gold(I) were 11 to 38% too small, and those of square-planar gold(III) up to 1.9 mm/s off, most of all where the measured one is near zero.", "At Zr1, Zr2 and Ga, a coarser mesh of k-points may change the gradient by up to a quarter, or by 0.04 × 10²¹ V/m² where it is small.", "Where the asymmetry is near 1, Vzz's sign and axis say little."]}, "run_times": {"this_property": ["r²SCAN single point with electric field gradients (12 atoms, 1,008 k-points): 80 s on 4 vCPUs (Intel Xeon).", "r²SCAN single point with electric field gradients on a coarser k-mesh as a check (12 atoms, 448 k-points): 81 s on 4 vCPUs (Intel Xeon).", "r²SCAN single point (12 atoms, 405 k-points): 56 s on 4 vCPUs (AMD EPYC).", "Together these used 14 vCPU-minutes."]}}